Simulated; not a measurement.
{"fragment": "N2H4", "formula": "H4N2", "covered_by": "(MeCp)*, 3 in the cell, or 1.6 a nm²", "abbreviations": {"MeCp": "methylcyclopentadienyl, C6H7"}, "face": "Ir(211)", "about": "Part of a network of reactions for the thermal atomic layer deposition of Ir on itself. The slab was cut from the crystal at rev-vdW-DF2's lattice (a = 3.859 Å), and is 8.5 Å thick, with its lowest 50% of atoms held. It has (111) terraces three atoms wide, between (100) steps. In rev-vdW-DF2's tests of this slab with Cl, CO and an adatom, a finer k-mesh than the energies' moved an energy of adsorption by up to 0.008 eV (0.4%), a wider cell (where the site was the same) by 0.009 eV (0.5%), and more held layers by 0.02 eV (1.2%), where the percentages are of those energies' mean size.", "method": "Plane-wave PAW DFT in our DFT code. rev-vdW-DF2 made the structures and vibrations, from starts that learned potentials proposed, and r²SCAN+rVV10, optB88-vdW and RPBE are single points on those structures. optB88-vdW is close kin to rev-vdW-DF2, so their agreement shows little. RPBE has no dispersion, so it binds large fragments too weakly, to the slab and to each other. A star marks what is adsorbed. Energies are electronic, with no zero-point energy unless they say so. PET-MAD ran with D3 dispersion. The slab is Ir120, with its lowest 60 atoms held, in a cell of 1.82 nm² by 25 Å, with a dipole correction. Its k-mesh is 2×2 shifted for structures and 2×2 shifted for energies, which are extrapolated from a Gaussian smearing of 0.2 eV. Each energy had a search for lower electronic states. rev-vdW-DF2's also tested for a magnet, and the other methods have spin only where it found one. In a bond or a structure the slab's atoms are marked (s) and the layer's (l), and z is from the slab's highest atom under the layer alone. Atoms count as bonded within 1.22 times the sum of their covalent radii plus 0.1 Å, and hollows of different stacking aren't told apart. Wavenumbers are with the slab held still, so by the reduced mass the stretch of a bond to one of its atoms is too low, by up to about half where that atom is much the lighter. The layer is held still too, so the stretch of a heavy atom's bond to one of its light atoms can be several times too low. The layer's copies are spectators, and whatever the equation names is added to them. Every structure has that same count, which stay whole on the slab but are arranged anew, and its energy is taken against the layer alone, as its own search arranged it, which needn't be the lowest way. What is added can squeeze the spectators into the rest of a small cell, which can cost more than on a wide face at this coverage. Only a metal atom that is added, bare or in a complex, may bond to spectators, and not if one of its ligands is their like. Any other bond to one counts as another species, and so as another step. Whether such a layer would form, or last at a process's temperature, isn't tested here.", "the_layer_alone_in_rev-vdW-DF2": {"copies_by_their_bonds": {"C to 1 Ir (×5)": 2, "C to 1 Ir (×4)": 1}}, "known_errors": ["Against 9 binding energies of H, O and small molecules on Ru, Rh and Ir, derived from measurements, the mean absolute error was 0.33 eV (29% of the mean size) in rev-vdW-DF2, 0.49 (43%) in r²SCAN+rVV10, 0.33 (29%) in optB88-vdW and 0.29 (25%) in RPBE. In rev-vdW-DF2, all of them were too strong. RPBE's error is mostly that of NH₃ and two alkanes, which it binds too weakly or not at all. In rev-vdW-DF2, 7 differences between them of over 0.2 eV (0.61 on average) were 25% off, and 100% had the right sign. So rev-vdW-DF2 missed our pass mark (0.2 eV and 25%, with differences under 50% off and 85% right in sign). Trends between faces are barely tested. No measured case had a halogen, a precursor or a large ligand, or was on Mo or a compound.", "That check is of clean faces. Among spectators only two values were checked, water's binding among O on Ru and CO's barrier to burning among O on Rh (with 0.44 of a layer, against the measured 0.5), and the mean absolute error was 0.18 eV (20% of the mean size) in rev-vdW-DF2, 0.33 (37%) in r²SCAN+rVV10, 0.18 (21%) in optB88-vdW and 0.27 (30%) in RPBE. These are too few for a pass.", "A lower arrangement may exist. A fragment that is no step's reactant has seldom had such a start.", "Of 161 random states and tops on covered faces, a search twice as long from another seed found one lower by over 0.1 eV for 29 (18%), by 1.12 eV at most, and only a higher one for 25. It found one for 1 of the 2 that had none.", "In 14 random cases with no spin in the narrower cells, VASP's r²SCAN+rVV10 gave the saddles' heights over their two ends within 0.008 eV of this program's on average (1.0% of their mean size), and 0.04 eV at worst."], "search": "The learned potential PET-MAD relaxed 66 starts, and then 32 changes to the lowest. Another learned potential relaxed the lowest again. DFT relaxed 4 of the proposed structures.", "reaction": "N2H4(g) → N2H4*", "its_energy_eV": {"covered": {"rev-vdW-DF2": -1.65, "r²SCAN+rVV10": -1.89, "optB88-vdW": -1.59, "RPBE": -0.73, "range": "1.16 eV, 79% of their mean size (0.30 eV without RPBE)", "signs": "agree"}, "clean": {"rev-vdW-DF2": -2.08, "r²SCAN+rVV10": -2.34, "optB88-vdW": -2.02, "RPBE": -1.23}}, "rise_from_the_clean_face_eV": {"rev-vdW-DF2": 0.43, "r²SCAN+rVV10": 0.45, "optB88-vdW": 0.43, "RPBE": 0.5, "range": "0.07 eV, 15% of their mean size (0.02 eV without RPBE)", "signs": "agree"}, "in_rev-vdW-DF2": {"bonded": "N to 1 Ir (×2)", "bonded_on_the_clean_face": "N to 1 Ir (×2)", "bonds_to_the_slab_Å": {"N1–Ir(s)": [2.17], "N4–Ir(s)": [2.15]}, "own_bonds_Å": {"N1–H2": 1.03, "N1–H3": 1.05, "N1–N4": 1.47, "N4–H5": 1.02, "N4–H6": 1.03}, "bader_charge_e": 0.24, "bader_charges_e": {"N1": -0.68, "H2": 0.37, "H3": 0.41, "N4": -0.66, "H5": 0.4, "H6": 0.4}, "work_function_eV": {"the_layer_alone": 4.12, "with_it": 3.56}, "wavenumbers_cm-1": "66 147 184 331 418 553 578 829 1044 1088 1140 1316 1520 1539 3023 3262 3306 3401", "to_the_nearest_spectators_Å": ["H2–H(l) 3.04", "H3–H(l) 3.32", "H6–H(l) 3.77"], "structure_Å": "N1 0.00 0.00 1.55; H2 0.14 -0.47 2.45; H3 0.93 0.12 1.07; N4 -0.55 1.35 1.73; H5 -1.17 1.35 2.55; H6 0.21 2.04 1.86; Ir(s) -1.12 -0.94 -0.05; Ir(s) -1.67 1.76 -0.06; H(l) 0.39 -3.50 2.58; H(l) 3.99 0.10 2.34; H(l) 2.97 4.60 2.12"}, "notes": ["Some of the clean face's values are from a cell of another width."], "run_times": ["a search for a fragment's layers with the learned potential PET-MAD (224 atoms): 5,634 s on 16 vCPUs (AMD EPYC).", "anneals by molecular dynamics, and relaxations with a learned potential, and not DFT (159 atoms): 67 s on one shared H100.", "relaxations with a learned potential, and not DFT, 2 runs (159 to 165 atoms): 1 to 2 s each on one shared H100.", "rev-vdW-DF2 relaxation of a slab in our DFT code, 8 runs (159 to 165 atoms): 384 to 962 s each on 16 vCPUs (AMD EPYC).", "rev-vdW-DF2 single point on a slab in our DFT code, with a search for lower electronic states, 4 runs (159 to 165 atoms): 77 to 1,867 s each on 16 vCPUs (AMD EPYC, Intel Xeon).", "a search for a fragment's poses with the learned potential PET-MAD (126 atoms): 364 s on 16 vCPUs (AMD EPYC).", "a search for a fragment's poses among spectators with the learned potential PET-MAD (165 atoms): 655 s on 16 vCPUs (AMD EPYC).", "r²SCAN+rVV10 single point on a slab in our DFT code, with a search for lower electronic states, 2 runs (159 to 165 atoms): 339 to 410 s each on 16 vCPUs (AMD EPYC, Intel Xeon).", "optB88-vdW single point on a slab in our DFT code, with a search for lower electronic states, 2 runs (159 to 165 atoms): 83 to 210 s each on 16 vCPUs (AMD EPYC, Intel Xeon).", "RPBE single point on a slab in our DFT code, with a search for lower electronic states, 2 runs (159 to 165 atoms): 82 to 163 s each on 16 vCPUs (AMD EPYC, Intel Xeon).", "rev-vdW-DF2 force constants of an adsorbate by finite differences in our DFT code (165 atoms): 2,247 s on 16 vCPUs (AMD EPYC)."]}